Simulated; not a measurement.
{"fragment": "SiH2Cl2", "formula": "SiH2Cl2", "covered_by": "F*, 18 in the cell, or 14.5 a nm²", "face": "tetragonal WSi₂(112)", "about": "Part of a network of reactions for the thermal atomic layer deposition of WSi2 on itself. The slab was cut from the crystal at rev-vdW-DF2's lattice (a = 3.226, c = 7.858 Å), and is 8.4 Å thick, with its lowest 57% of atoms held and Si outermost. In rev-vdW-DF2 it had the lowest surface energy of 19 endings of 9 low-index faces that aren't polar, each in its smallest cell, at chemical potentials midway between those of the film's equilibria with its two neighbouring solids. In rev-vdW-DF2's tests of this slab with Cl, CO and an adatom, a finer k-mesh than the energies' moved an energy of adsorption by up to 0.005 eV (0.3%), a wider cell (where the site was the same) by 0.04 eV (2.4%), and more held layers by 0.09 eV (5.5%), where the percentages are of those energies' mean size. Its outer atoms shift off their symmetric places, in patterns that lie within 0.02 eV a cell of one another. The film is taken to be this form of the crystal, though it may grow in another, or be amorphous.", "method": "Plane-wave PAW DFT in our DFT code. rev-vdW-DF2 made the structures and vibrations, from starts that learned potentials proposed, and r²SCAN+rVV10, optB88-vdW and RPBE are single points on those structures. optB88-vdW is close kin to rev-vdW-DF2, so their agreement shows little. RPBE has no dispersion, so it binds large fragments too weakly, to the slab and to each other. A star marks what is adsorbed. Energies are electronic, with no zero-point energy unless they say so. PET-MAD ran with D3 dispersion. The slab is W24Si60, with its lowest 48 atoms held, in a cell of 1.24 nm² by 27.5 Å, with a dipole correction. Its k-mesh is 2×2 shifted for structures and 3×3 for energies, which are extrapolated from a Gaussian smearing of 0.2 eV. Each energy had a search for lower electronic states. rev-vdW-DF2's also tested for a magnet, and the other methods have spin only where it found one. In a bond or a structure the slab's atoms are marked (s) and the layer's (l), and z is from the slab's highest atom under the layer alone. Atoms count as bonded within 1.22 times the sum of their covalent radii plus 0.1 Å, and hollows of different stacking aren't told apart. Wavenumbers are with the slab held still, so by the reduced mass the stretch of a bond to one of its atoms is too low, by up to about half where that atom is much the lighter. The layer is held still too, so the stretch of a heavy atom's bond to one of its light atoms can be several times too low. The layer's copies are spectators, and whatever the equation names is added to them. Every structure has that same count, which stay whole on the slab but are arranged anew, and its energy is taken against the layer alone, as its own search arranged it, which needn't be the lowest way. What is added can squeeze the spectators into the rest of a small cell, which can cost more than on a wide face at this coverage. Only a metal atom that is added, bare or in a complex, may bond to spectators, and not if one of its ligands is their like. Any other bond to one counts as another species, and so as another step. Whether such a layer would form, or last at a process's temperature, isn't tested here.", "the_layer_alone_in_rev-vdW-DF2": {"copies_by_their_bonds": {"F to 1 Si": 12, "F to 1 Si and 1 W": 4, "F to 2 Si": 2}, "it_rebuilds_the_face": "It moves atoms of the slab by up to about 1.5 Å."}, "known_errors": ["Against 9 binding energies of H, O and small molecules on Ru, Rh and Ir, derived from measurements, the mean absolute error was 0.33 eV (29% of the mean size) in rev-vdW-DF2, 0.49 (43%) in r²SCAN+rVV10, 0.33 (29%) in optB88-vdW and 0.29 (25%) in RPBE. In rev-vdW-DF2, all of them were too strong. RPBE's error is mostly that of NH₃ and two alkanes, which it binds too weakly or not at all. In rev-vdW-DF2, 7 differences between them of over 0.2 eV (0.61 on average) were 25% off, and 100% had the right sign. So rev-vdW-DF2 missed our pass mark (0.2 eV and 25%, with differences under 50% off and 85% right in sign). Trends between faces are barely tested. No measured case had a halogen, a precursor or a large ligand, or was on Mo or a compound.", "That check is of clean faces. Among spectators only two values were checked, water's binding among O on Ru and CO's barrier to burning among O on Rh (with 0.44 of a layer, against the measured 0.5), and the mean absolute error was 0.18 eV (20% of the mean size) in rev-vdW-DF2, 0.33 (37%) in r²SCAN+rVV10, 0.18 (21%) in optB88-vdW and 0.27 (30%) in RPBE. These are too few for a pass.", "A lower arrangement may exist. A fragment that is no step's reactant has seldom had such a start.", "Of 161 random states and tops on covered faces, a search twice as long from another seed found one lower by over 0.1 eV for 29 (18%), by 1.12 eV at most, and only a higher one for 25. It found one for 1 of the 2 that had none.", "In 14 random cases with no spin in the narrower cells, VASP's r²SCAN+rVV10 gave the saddles' heights over their two ends within 0.008 eV of this program's on average (1.0% of their mean size), and 0.04 eV at worst."], "search": "The learned potential PET-MAD relaxed 112 starts, and then 64 changes to the lowest. The starts brought the free molecule down onto the layer or into a hole in it, or took its poses from the clean face, so a lower form may lie behind a barrier. Some were set aside, as one of the slab's atoms left its site (13 starts). Another learned potential relaxed the lowest again. DFT relaxed 5 of the proposed structures.", "reaction": "SiH2Cl2(g) → SiH2Cl2*", "its_energy_eV": {"covered": {"rev-vdW-DF2": -0.34, "r²SCAN+rVV10": -0.39, "optB88-vdW": -0.47, "RPBE": 0.25, "range": "0.72 eV, 199% of their mean size (0.13 eV without RPBE)", "signs": "differ, but only by RPBE's"}, "clean": {"rev-vdW-DF2": -0.38, "r²SCAN+rVV10": -0.39, "optB88-vdW": -0.46, "RPBE": 0.18}}, "rise_from_the_clean_face_eV": {"rev-vdW-DF2": 0.04, "r²SCAN+rVV10": 0.0, "optB88-vdW": -0.02, "RPBE": 0.07, "range": "0.09 eV, of values near zero (0.06 eV without RPBE)", "signs": "too near zero to tell"}, "in_rev-vdW-DF2": {"bonded": "it lies clear of the slab", "bonded_on_the_clean_face": "no bond to the slab", "bonds_to_the_slab_Å": "none, and the nearest contact is 3.77 Å", "own_bonds_Å": {"Cl1–Si2": 2.07, "Si2–H3": 1.48, "Si2–H4": 1.48, "Si2–Cl5": 2.05}, "bader_charge_e": 0.04, "bader_charges_e": {"Cl1": -0.73, "Si2": 2.75, "H3": -0.62, "H4": -0.63, "Cl5": -0.73}, "work_function_eV": {"the_layer_alone": 6.76, "with_it": 6.54}, "wavenumbers_cm-1": "19 33 42 46 68 78 181 496 550 577 681 839 923 2209 2238", "to_the_nearest_spectators_Å": ["H3–F(l) 2.62", "Cl1–F(l) 3.09", "Cl1–F(l) 3.16"], "structure_Å": "Cl1 0.00 0.00 2.21; Si2 -0.41 1.71 3.30; H3 -1.29 2.58 2.49; H4 -1.01 1.28 4.58; Cl5 1.34 2.70 3.69; F(l) -2.78 3.63 0.61; F(l) 0.29 -2.69 0.71; F(l) -2.73 0.33 0.67"}, "notes_on_the_results": {"doubts": ["SiH2Cl2*, with the layer, moves an atom of the slab by about 1.98 Å, so it doesn't simply lie on the face as that was cut."]}, "run_times": ["a search for a fragment's layers with the learned potential PET-MAD (113 atoms): 4,293 s on 16 vCPUs (AMD EPYC).", "anneals by molecular dynamics, and relaxations with a learned potential, and not DFT (102 atoms): 101 s on one shared H100.", "relaxations with a learned potential, and not DFT, 2 runs (102 to 107 atoms): 1 to 2 s each on one shared H100.", "rev-vdW-DF2 relaxation of a slab in our DFT code, 10 runs (102 to 107 atoms): 96 to 270 s each on 16 vCPUs (AMD EPYC, Intel Xeon).", "rev-vdW-DF2 single point on a slab in our DFT code, with a search for lower electronic states, 6 runs (102 to 107 atoms): 25 to 302 s each on 16 vCPUs (AMD EPYC, Intel Xeon).", "a search for a fragment's poses with the learned potential PET-MAD (89 atoms): 483 s on 16 vCPUs (AMD EPYC).", "a search for a fragment's poses among spectators with the learned potential PET-MAD (107 atoms): 1,395 s on 16 vCPUs (Intel Xeon).", "r²SCAN+rVV10 single point on a slab in our DFT code, with a search for lower electronic states, 3 runs (102 to 107 atoms): 118 to 570 s each on 16 vCPUs (AMD EPYC, Intel Xeon).", "optB88-vdW single point on a slab in our DFT code, with a search for lower electronic states, 3 runs (102 to 107 atoms): 47 to 96 s each on 16 vCPUs (AMD EPYC, Intel Xeon).", "RPBE single point on a slab in our DFT code, with a search for lower electronic states, 3 runs (102 to 107 atoms): 36 to 53 s each on 16 vCPUs (AMD EPYC, Intel Xeon).", "rev-vdW-DF2 force constants of an adsorbate by finite differences in our DFT code (107 atoms): 1,842 s on 16 vCPUs (Intel Xeon)."]}